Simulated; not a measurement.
{"formula": "SrCe3S6", "space_group": "P2_1/m", "property": "band gap", "method": {"name": "HSE06, without phonons or spin–orbit coupling", "program": "dft", "known_error": "We have no test on such magnets, and in our tests on 44 magnetic insulators of 3d metals HSE06 missed the measured gap by 0.7 eV on average."}, "notes": ["The least direct gap is taken within one spin.", "Coordinates of k are in the reciprocal axes of the conventional cell.", "The remaining notes are on the crystal's structure and ground state.", "r²SCAN leaves the 4f electron of trivalent Ce at the Fermi level, which can make an insulator a metal. A partly filled 4f shell has several states in r²SCAN, and a calculation can end in one that is up to 0.1 eV per atom above the lowest.", "r²SCAN+rVV10 can give a metal moments that are too large, or that the real one lacks, and can choose the wrong order."], "caution": "Some of these results are doubtful; see the notes after them.", "structure": {"cell": {"a": 11.182, "b": 4.17, "c": 11.599, "beta": 107.35}, "sites": [["Sr", "2e", 0.0806, 0.25, 0.1888], ["Ce", "2e", 0.163, 0.25, 0.5756], ["Ce", "2e", 0.481, 0.25, 0.3245], ["Ce", "2e", 0.6926, 0.25, 0.0172], ["S", "2e", 0.1207, 0.25, 0.9381], ["S", "2e", 0.3874, 0.25, 0.5271], ["S", "2e", 0.4605, 0.25, 0.0845], ["S", "2e", 0.7033, 0.25, 0.7729], ["S", "2e", 0.7373, 0.25, 0.2742], ["S", "2e", 0.9222, 0.25, 0.5993]], "relaxed_in": "r²SCAN+rVV10", "starting_structure": "a calculated one from the Alexandria database"}, "values": {"band_gap_eV": 0.08, "gap_type": "indirect", "valence_top_at": "zone-boundary point k = (0.5, 0, −0.5)", "conduction_bottom_at": "zone-boundary point k = (0, 0.5, 0)", "least_direct_gap_eV": 0.12, "least_direct_gap_at": "zone-boundary point k = (0, 0.5, 0)", "sizes_of_the_largest_moments_within_atomic_spheres_μB": {"Ce": 0.94, "S": 0.16}}, "ground_state": {"method": "r²SCAN+rVV10", "program": "dft", "energy_above_hull_meV_per_atom": 41, "band_gap_eV": 0.0, "magnetic_order": "ferromagnetic", "kind_of_order_is_decided_in_this_method": false}, "notes_on_the_results": {"notes": ["Both edges belong to the majority spin.", "HSE06's state is the lower of two that were found with the d or f orbitals filled differently, by 8 meV per atom.", "The remaining notes are on the crystal's structure and ground state.", "The magnetic order is undecided, since the lowest states are too close to rank with confidence."]}, "run_times": {"this_property": ["HSE06 single point with band energies, 3 runs (20 atoms, 36 k-points, spin-polarised): from 2.0 h to 3.3 h (both of those: bands at 10 k-points) on 32 vCPUs, summing to 8.4 h.", "PBEsol+U single point, with its SCF unconverged (20 atoms, 8 k-points, spin-polarised): 52 s on 16 vCPUs (Intel Xeon).", "PBEsol+U single point, 2 runs (20 atoms, 8 k-points, spin-polarised): 25 s to 7.0 min each on 4 vCPUs (AMD EPYC).", "PBEsol+U search for the lowest filling of the orbitals (20 atoms, 8 k-points, spin-polarised, light settings): 1.8 min on 4 vCPUs (AMD EPYC).", "Together these used 270 vCPU-hours."]}}